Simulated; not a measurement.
{"formula": "Tm3Cu4Sn4", "space_group": "Immm", "property": "electron–phonon coupling and superconductivity", "method": {"name": "An attempt at harmonic phonons and their coupling to the electrons by linear response in r²SCAN, without spin–orbit coupling", "program": "our DFT code", "known_error": "In our tests, several metals that have been made had an imaginary phonon in PBEsol, and of the 48 that didn't, three had one in r²SCAN."}, "notes": ["The remaining notes are on the crystal's structure and ground state.", "Tm is calculated as trivalent, with its 4f electrons held in the core, so their moment and levels are left out. Its PAW file is pslibrary's, regenerated with an added f projector that was set by agreement with VASP.", "r²SCAN puts grey tin, the reference for Sn, about 0.1 eV per atom too far below white tin, the metal (against the real difference in Mehl et al., arXiv:2010.07168). So a metal's formation energy can be about 0.1 eV too high for each Sn atom, as our fit to measured intermetallics also finds, with a wide scatter. That changes its energy above the hull only where elemental Sn is a competing phase.", "The ground state's values with spin–orbit coupling are our DFT code's without it, plus the changes that VASP finds in r²SCAN, since our DFT code can't add it with our PAW files that hold 4f electrons in the core."], "structure": {"cell": {"a": 4.398, "b": 6.887, "c": 14.49}, "sites": [["Tm", "2a", 0, 0, 0], ["Tm", "4j", 0.5, 0, 0.3687], ["Cu", "8l", 0, 0.3112, 0.3284], ["Sn", "4h", 0, 0.2035, 0.5], ["Sn", "4i", 0, 0, 0.216]], "relaxed_in": "r²SCAN", "starting_structure": "a calculated one from the Materials Project"}, "values": {"electron_phonon_coupling_lambda": null, "superconducting_temperature_without_4f_moments_K": null}, "ground_state": {"method": "r²SCAN", "program": "our DFT code", "energy_above_hull_meV_per_atom": 27, "magnetic_order_without_4f_moments": "none"}, "notes_on_the_results": {"notes": ["No value is given. In r²SCAN it has an imaginary harmonic phonon, of 2.9i meV at Γ. The crystal may distort, or be held by its atoms' own motion, or the functional may be wrong. A mode this small can also come from too few k-points. In that phonon, Cu has 59% of the atoms' mean square displacement and Sn 32%. That displacement is 74% along c and 26% along b. Of the mean square motion between Cu and its nearest neighbours (Sn and Cu), 2% is along the bonds and the rest across them."]}, "run_times": {"this_property": ["Our DFT code, r²SCAN single point, 2 runs (11 atoms): 14 s (48 k-points) and 44 s (432 k-points) on 4 vCPUs (Intel Xeon).", "Our DFT code, r²SCAN relaxation (11 atoms, 200 k-points, 2 steps): 10 s on 16 vCPUs (Intel Xeon).", "Our DFT code, r²SCAN DFPT electron–phonon coupling with its ground state, Boltzmann resistivity and Eliashberg equations, stopped early after an imaginary phonon (11 atoms, 243 k-points, 9-point q-mesh): 10 min on 60 vCPUs (Intel Xeon).", "Together these used 10 vCPU-hours."]}}